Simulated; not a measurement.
{"formula": "MoPt2Zn", "space_group": "P4/mmm", "property": "optical response and colour of a metal", "method": {"name": "r²SCAN", "program": "dft", "known_error": "In our tests on 21 metals, its reflectance near 633 nm missed the measured one by 4 percentage points in the median, but by 19 to 28 in copper, TiN and AuAl₂, and in an earlier test by 38 in VN."}, "notes": ["The spectrum is that of independent particles, without local fields or spin–orbit coupling. The free electrons' damping isn't calculated, but taken as 0.1 eV. The transitions between bands are smeared by 0.1 eV, and their lifetimes, which would smooth peaks and dips, are left out.", "A reflectance is a flat surface's at normal incidence, and the colour is that of its mirror reflection in daylight. They and ε are means over polarisations. The film is free-standing and has that mean ε, and the sunlight is AM1.5G. The sphere is far smaller than the wavelength, and a value for a range is a mean over photon energy.", "These are the figures of the magnetic order that is given, and can change much with that order. The plasma energy and colour can be far off if the moments are false.", "The lowest plasmon is taken as the first energy at which ε₁ rises through zero with an ε₂ under 2, or under 5 if that zero is sharp. The strongest peak of energy loss can lie far higher. Over 8 eV ε₁ often grazes zero, so the plasmon can be many eV wide, and another zero could have counted. Its energy hasn't been tested against measurement."], "caution": "The crystal's structure or ground state is in some doubt; see the notes after the results.", "values": {"unscreened_plasma_energy_of_free_electrons_eV": 4.55, "least_unscreened_plasma_energy_over_polarisations_eV": 4.37, "polarisation_of_plasmon_and_onset": "along c", "lowest_plasmon_eV": 21.05, "interband_onset_eV": null, "reflectance_percent": {"450 nm": 57, "550 nm": 56, "633 nm": 59, "650 nm": 60}, "permittivity_at_633_nm": {"ε1": -2.5, "ε2": 23}, "interband_ε2": {"0.5 eV": 106, "0.75 eV": 68, "1 eV": 55, "1.25 eV": 42, "1.5 eV": 34, "2 eV": 23, "3 eV": 19, "5 eV": 9.9}, "plasmonic_quality_−ε1/ε2_at_633_nm": 0.11, "colour_CIELAB": {"L*": 80, "a*": 2, "b*": 0, "C*": 2}, "sunlight_absorbed_by_an_opaque_piece_percent": 36, "daylight_through_a_10_nm_film_percent": 19, "width_of_hyperbolic_range_eV": 0.0, "absorption_of_a_small_sphere_in_water_um2_per_um3": {"400 to 700 nm": 12, "700 to 1350 nm": 3.8}, "mean_interband_ε2_from_800_to_2500_nm": 58}, "structure": {"cell": {"a": 2.773, "c": 7.641}, "sites": [["Mo", "1a", 0, 0, 0], ["Pt", "2h", 0.5, 0.5, 0.2556], ["Zn", "1b", 0, 0, 0.5]], "relaxed_in": "r²SCAN", "starting_structure": "a calculated one from the Alexandria database"}, "ground_state": {"method": "r²SCAN", "program": "dft", "energy_above_hull_meV_per_atom": 24, "magnetic_order": "antiferromagnetic", "kind_of_order_is_decided_in_this_method": false}, "notes_on_the_results": {"notes": ["The free electrons' plasma energy is 4.55 eV (4.4 across c and 4.9 along c). The plasmon is given for light polarised along c, where the crystal conducts best. That polarisation's ε₁ first rises through zero at 3.87 eV, but with an ε₂ of 13 that is too damped to count as a plasmon. The lowest zero that is sharp, or has little loss, is the plasmon at 21.05 eV.", "For light polarised along c, the ε₂ of the transitions between bands is already over 1 at 0.3 eV, the lowest energy that is looked at, so no onset is given. A clear window, in which it stays under 1 just above the plasmon, is looked for only where the plasmon lies under 5 eV.", "At 633 nm, by axis, ε is 1.1 + 24i across c and −9.9 + 22i along c. Depending on the polarisation, it reflects 56% across c and 65% along c, a contrast of 9 points.", "The absorption of a small sphere of it in water has no strong, clear peak between 0.5 and 5 eV, but rises to 55 μm² per μm³ by 5 eV. The sphere's plasmon needs ε₁ near −3.5 and a small ε₂.", "From 1.92 eV to 2.67 eV, ε₁ is negative for one polarisation and positive for another, and that is the widest of several such stretches. But to count as hyperbolic it has to be larger in size than ε₂ in both, and no such range is 0.05 eV wide. Within that stretch it comes nearest at 2.36 eV, where ε is 2.7 + 24i across c and −2.9 + 19i along c.", "The remaining notes are on the crystal's structure and ground state.", "The magnetic order is undecided, since the lowest states are too close to rank with confidence. Only some starts reach its moments, and DFT often gives such a metal moments that the real one lacks, so this one's may not be real."]}, "run_times": {"this_property": ["r²SCAN single point with independent-particle optics (8 atoms, 1,728 k-points, 131 bands, k·p interpolation between the k-points, spin-polarised): 1.7 min on 16 vCPUs (AMD EPYC)."]}}